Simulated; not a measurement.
{"formula": "MgCO3", "space_group": "R-3c", "property": "relaxed structure and ground state", "method": {"name": "BLYP", "program": "dft", "in_general": "The crystal is relaxed with density functional theory in a plane-wave PAW code, using BLYP, a GGA functional, with spin. DFT starts from a learned potential's guess (PET-MAD or PET-OMat) where that lies near the starting structure, and from the starting structure too where the guess goes far. A few collinear magnetic orders are tried wherever a moment survives, and the relaxation keeps the starting symmetry unless such an order lowers it. All this is at 0 K, for perfectly ordered crystals, without zero-point energy, spin–orbit coupling, a Hubbard U or long-range dispersion forces."}, "values": {"volume_Å3_per_atom": 9.84, "density_g_per_cm3": 2.85, "formation_energy_eV_per_atom": -2.09, "band_gap_eV": 5.02, "least_direct_gap_eV": 5.66, "magnetic_order": "none"}, "structure": {"cell": {"a": 4.71, "c": 15.368}, "sites": [["Mg", "6b", 0, 0, 0], ["C", "6a", 0, 0, 0.25], ["O", "18e", 0.2754, 0, 0.25]], "relaxed_in": "BLYP", "starting_structure": "a measured one from the Crystallography Open Database", "before_relaxation": {"space_group": "R-3c", "cell": {"a": 4.635, "c": 15.019}, "sites": [["Mg", "6b", 0, 0, 0], ["C", "6a", 0, 0, 0.25], ["O", "18e", 0.2778, 0, 0.25]]}}, "measured": ["Measured at 297 K: a = 4.635 Å and c = 15.019 Å (Markgraf and Reeder, American Mineralogist 70, 590, 1985; COD 9000971). The relaxed volume is 5.7% larger. In the measured cell, the relaxed fractional coordinates put every atom within 0.02 Å of its measured place."], "notes_on_the_results": {"notes": ["Relaxed MgCO₃: space group R-3c, 10 atoms in the primitive cell, 9.84 Å³ per atom, 2.85 g/cm³", "Neighbours: Mg has 6 O at 2.15 Å [MgO₆ octahedron]. C has 3 O at 1.30 Å. O has 1 C at 1.30 Å and 2 Mg at 2.15 Å. The shortest Mg–Mg distance is 3.74 Å.", "Formation energy: −2.090 eV per atom, from hcp Mg (space group P6_3/mmc), graphite (space group P6_3/mmc) and O₂ molecules.", "Magnetism: no moments survive from a start with parallel spins.", "Band gap (BLYP): 5.02 eV, indirect, from a point near k = (0.31, 0.31, 0) to a point near k = (0, 0, 1.06). The least direct gap is 5.66 eV, at a point near k = (0.04, 0, 0.78). Here k is in the reciprocal axes of the conventional cell."]}, "run_times": {"this_calculation": ["BLYP single point, 2 runs (10 atoms): 6 s (100 k-points, spin-polarised) and 6 s (432 k-points) on 4 vCPUs (Intel Xeon).", "BLYP relaxation (10 atoms, 100 k-points, 8 steps): 41 s on 4 vCPUs (Intel Xeon).", "BLYP single point with band energies, 3 runs (10 atoms, 108 k-points): from 2 s (bands at 11 k-points) to 4 s (bands at 92 k-points) on 4 vCPUs (Intel Xeon), summing to 9 s.", "Together these used 4.1 vCPU-minutes."]}}